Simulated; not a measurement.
{"formula": "K3LiTh2O6", "space_group": "C2/m", "property": "Bader charges", "method": {"name": "r²SCAN, with Bader's analysis of the density", "program": "our DFT code", "known_error": "In our tests on over 100 crystals, our DFT code's and VASP's mean charges of an element differed by 0.01 e in the median, and by about 0.3 e at most, in perchlorates, where our DFT code's match a calculation with all the electrons."}, "notes": ["A Bader charge is not an oxidation state: in a salt it's usually smaller, and in an alloy it also counts how the atoms share the space.", "Our own script averages the atoms' charges, and gives any maximum of the density on a bond between two like atoms of a non-metal or metalloid to those atoms.", "The values leave out spin–orbit coupling.", "The remaining notes are on the crystal's structure and ground state.", "The gap in r²SCAN is typically 20 to 30% too narrow, by our tests.", "With spin–orbit coupling a gap in r²SCAN is usually too narrow, so it needn't be nearer the real one than the gap without."], "structure": {"cell": {"a": 6.215, "b": 10.812, "c": 6.518, "beta": 108}, "sites": [["K", "2a", 0, 0, 0], ["K", "4g", 0, 0.3465, 0], ["Li", "2d", 0, 0.5, 0.5], ["Th", "4h", 0, 0.1671, 0.5], ["O", "4i", 0.2082, 0, 0.69], ["O", "8j", 0.245, 0.3192, 0.697]], "relaxed_in": "r²SCAN", "starting_structure": "a calculated one from the Alexandria database"}, "values": {"mean_charges_e": {"K": 0.82, "Li": 0.92, "Th": 2.63, "O": -1.44}, "mean_basin_volumes_Å3": {"K": 19.3, "Li": 4.3, "Th": 18.5, "O": 18.1}}, "ground_state": {"method": "r²SCAN", "program": "our DFT code", "energy_above_hull_meV_per_atom": 80, "magnetic_order": "none"}, "run_times": {"this_property": ["Our DFT code, r²SCAN single point with Bader charges (12 atoms, 192 k-points): 10 s on 4 vCPUs (AMD EPYC)."]}}